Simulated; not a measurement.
{"subject": "Diffusion of C in place of Si, with one Si vacancy, along the coincidence interface of Si-terminated NiSi2(111) with O-terminated α-quartz SiO2(0001)", "series": ["Vacancies, alone or with a guest, diffusing along the coincidence interface of Si-terminated NiSi2(111) with O-terminated α-quartz SiO2(0001), in which the moving element changes", "Diffusion of C in place of Si, with one Si vacancy, along interfaces of NiSi2 (fluorite), in which the liner or cap changes"], "method": "Plane-wave PAW r²SCAN, at a cutoff of 540 eV, with no spin–orbit coupling, zero-point energy, tunnelling or entropy. The periodic cell has 179 sites and one defect, 10.1 Å from its images. Its size is fixed, as are the atoms at its second interface, 16.6 Å away through the NiSi2 and 10.9 Å on the other side. The perfect crystal's cell has 96 sites, and meshes that are about as dense. A learned potential proposed the defect's forms and the hops between them, some of several atoms at once, from 4.5 Å into the NiSi2, where heights are negative, to 1.0 Å beyond the interface. Any Si site of the SiO2 in that zone counted as the wire's do. The guest wasn't tried on the other sites of the SiO2 or inside that, where it may lie lower. An optimiser of ours then relaxed on r²SCAN's forces the forms that might be lowest, and the forms and saddles of the lowest routes, aiming at 0.03 eV/Å, on 4 k-points and with a Gaussian smearing of 0.25 eV. Those runs had no spin. It passed by those of the host's hops that the potential, corrected by the case's DFT results, put about 0.3 eV or more under their route's top. For some lesser hop it found only a path that stays under the route's top, and no saddle. Hops in which atoms pass from site to site in a ring round the cell, or that take an antisite about half its width from the rest of the defect, were left out. Each relaxed hop was traced from end to end, in steps that move no atom by more than about 1 Å, so a short one may have no points but its ends and its top. No frequencies were calculated. Each energy is a single point on 24 k-points, with a search for lower electronic states, extrapolated from a smearing of 0.15 eV. There the program solves a few k-points and interpolates to the rest, and the search's trials take a coarser mesh. The other methods are such single points on r²SCAN's deciding structures, on 24 k-points, scaled to their own volume of NiSi2: PBEsol (510 eV, lengths × 1.0007) and RPBE (510 eV, lengths × 1.0174). Lengths, charges and moments are r²SCAN's. A route is a chain of hops that carries C on without end, at least partly along the named direction, and its migration barrier is its highest point over that defect's lowest form. A guest and its vacancy or extra atom travel together, within about half the cell's width, so routes on which they part are left out. Of the host's atoms only Si was sent from site to site, so forms and routes with antisites weren't sought, though any that turned up count. They could raise or lower the barrier. Each migration barrier counts from the lowest state in its own cell, so where the interface binds the mover it can have a higher one than the crystal and still carry more.", "known_errors": "In random cases without a gap, a second search, twice as hard and on another potential, changed the easiest direction's value by 0.03 eV on average (2% of the mean value), and by over 0.1 eV in 4 of 32, and the other direction's by 0.02 eV on average (1% of the mean value), and by over 0.1 eV in 3 of 32. In tests, mostly of metals' grain boundaries, a new search in a cell of about twice the area changed the easiest direction's value by 0.15 eV on average (8% of the mean value), and by over 0.1 eV in 7 of 12, and the other direction's by 0.13 eV on average (6% of the mean value), and by over 0.1 eV in 3 of 11. One ordered boundary or interface at 0 K isn't a real one, which is more disordered and has many routes. ", "lab_check": "This sort missed its lab check, of activation energies along wires' interfaces. Differences between liners or caps were off by 0.39 eV, or 128% of their measured size. Real liners and caps are often amorphous, and ours are crystals.", "clean_interface": {"method": "r²SCAN", "surface_cells_of_wire_and_partner": [7, 4], "angle_between_their_shortest_lattice_vectors_deg": 19.1, "wire_strain_percent": 0, "partner_principal_strains_percent": [2.4, 2.4], "wire_thickness_A": 16.6, "partner_thickness_A": 10.9, "wire_atoms_in_a_full_layer": 21, "wire_atoms_added_at_the_interface": 6, "wires_outer_layers": [{"atoms": 27, "spacing_from_the_partners_first_layer_A": 3.17}], "pairs_across_the_interface": {"Ni-O": {"shortest_A": 3.16}, "Ni-Si": {"shortest_A": 3.82}, "Si-O": {"shortest_A": 1.61, "within_2.12_A": {"pairs_per_nm2": 9.1, "mean_A": 1.64}}, "Si-Si": {"shortest_A": 3.04}}, "a_layer_of_the_wire": "It has 3 planes, over which its values are means. The outermost plane is 1.77 Å from the partner's first layer.", "work_of_separation_J_m2": 5.64, "parted_face": "The faces keep the interface's own arrangement or number of atoms, so they aren't both perfect.", "work_of_adhesion_against_a_perfect_face_J_m2": 4.92, "work_of_parting_one_layer_within_the_wire_J_m2": 2.64, "bonds_that_the_partners_bare_face_formed_A": {"O-O": [1.61, 1.61, 1.61, 1.62]}, "partner": "Every layer of it has distorted, by 0.22 to 0.83 Å.", "found_by": "learned potentials' searches over translations and the number of the wire's formula units, with the lowest forms relaxed in r²SCAN. The orientation and termination were chosen, and the interface was kept sharp.", "antisites": "The clean interface already has Ni on a site of the crystal's Si (4.9 Å from the plane). Sites here are named by their atoms in the clean cell. So a guest or vacancy in such an atom's place is really on the other sublattice, and its binding includes that antisite's removal, while the other element in its place restores the crystal's order."}, "doubts": ["Some of these results are doubtful; see the notes after them."], "in_the_perfect_crystal": [{"defect": "C in place of Si, with one Si vacancy", "searched": {"PET-MAD": {"starts": 109, "forms": 60, "paths": 374}, "r²SCAN": {"forms": 17, "paths": 16, "further_tops_looked_at": 39}}, "forms": [{"form": "A", "C": {"neighbours_A": {"Si": [1.87, 1.96, 1.99, 2.1], "Ni": [2.08]}, "next_atom_beyond_those_A": 2.86, "Voronoi_volume_A3": 10.6, "from_the_nearest_Si_site_A": 1.65, "Bader_charge_e": -2.45}, "antisites": ["Ni on Si, 3.8 Å from the empty site"], "atoms_between_sites": ["C"], "element_of_the_empty_site": "Si", "emptiest_Si_site_before_it_was_emptied": {"neighbours_A": {"Ni": [2.33, 2.33, 2.33, 2.33], "Si": [2.69, 2.69, 2.69, 2.69, 2.69, 2.69]}, "next_atom_beyond_those_A": 3.81, "Voronoi_volume_A3": 14.0}, "nearest_atom_to_that_site_now_A": 0.54, "C_to_that_A": 2.58, "host_atoms_well_off_their_sites": 1, "over_the_lowest_form_eV": {"r²SCAN": 0.0}}, {"form": "B", "C": {"neighbours_A": {"Si": [1.9, 1.9], "Ni": [2.03, 2.04]}, "next_atom_beyond_those_A": 2.59, "Voronoi_volume_A3": 12.8, "from_the_nearest_Si_site_A": 1.54, "Bader_charge_e": -1.7}, "emptiest_Si_site_before_it_was_emptied": {"neighbours_A": {"Ni": [2.33, 2.33, 2.33, 2.33], "Si": [2.69, 2.69, 2.69, 2.69, 2.69, 2.69]}, "next_atom_beyond_those_A": 3.81, "Voronoi_volume_A3": 14.0}, "nearest_atom_to_that_site_now_A": 1.54, "C_to_that_A": 1.54, "over_the_lowest_form_eV": {"r²SCAN": 1.29}}, {"form": "C", "C": {"neighbours_A": {"Ni": [2.01, 2.03, 2.06], "Si": [2.34, 2.39]}, "next_atom_beyond_those_A": 3.02, "Voronoi_volume_A3": 13.6, "from_the_nearest_Si_site_A": 0.63, "Bader_charge_e": -0.77, "moment_muB": 0.3}, "emptiest_Si_site_before_it_was_emptied": {"neighbours_A": {"Ni": [2.33, 2.33, 2.33, 2.33], "Si": [2.69, 2.69, 2.69, 2.69, 2.69, 2.69]}, "next_atom_beyond_those_A": 3.81, "Voronoi_volume_A3": 14.0}, "nearest_atom_to_that_site_now_A": 2.27, "C_to_that_A": 2.42, "over_the_lowest_form_eV": {"r²SCAN": 1.34}}], "main_hops": [{"hop": 1, "between_forms": ["C", "C"], "atoms_that_move_A": [["C", 1.06]], "C_at_the_top": {"neighbours_A": {"Si": [1.95, 1.95], "Ni": [2.19, 2.2, 2.2]}, "next_atom_beyond_those_A": 2.97, "Voronoi_volume_A3": 13.1, "Bader_charge_e": -1.64}, "top": "Its higher end, as no barrier was found between the two.", "top_over_its_two_ends_eV": {"r²SCAN": [0.03, 0.03]}, "top_over_the_lowest_form_eV": {"r²SCAN": 1.38}}, {"hop": 2, "between_forms": ["B", "C"], "atoms_that_move_A": [["C", 1.04]], "C_at_the_top": {"neighbours_A": {"Si": [1.88, 2.1], "Ni": [1.95, 2.19]}, "next_atom_beyond_those_A": 2.62, "Voronoi_volume_A3": 13.4, "Bader_charge_e": -1.46}, "top_over_its_two_ends_eV": {"r²SCAN": [0.13, 0.08]}, "top_over_the_lowest_form_eV": {"r²SCAN": 1.43}}], "lowest_route_in_any_direction": {"hops_in_a_repeat": 11, "repeat_A": 3.8, "highest_hop": 2, "migration_barrier_eV": {"r²SCAN": 1.43, "PBEsol": 1.44, "RPBE": 1.33}}}], "at_the_interface": [{"defect": "C in place of Si, with one Si vacancy", "searched": {"PET-MAD": {"starts": 715, "forms": 523, "paths": 314}, "r²SCAN": {"forms": 37, "paths": 13, "further_tops_looked_at": 20}}, "forms": [{"form": "A", "C": {"height_A": -0.71, "neighbours_A": {"Si": [1.87, 1.91, 1.95], "Ni": [2.24]}, "next_atom_beyond_those_A": 2.75, "Voronoi_volume_A3": 13.6, "from_the_nearest_Si_site_A": 0.33, "Bader_charge_e": -2.41}, "emptiest_Si_site_before_it_was_emptied": {"height_A": -2.2, "neighbours_A": {"Ni": [2.31, 2.32, 2.35], "Si": [2.38, 2.62, 2.65, 2.66]}, "next_atom_beyond_those_A": 3.49, "Voronoi_volume_A3": 17.2}, "nearest_atom_to_that_site_now_A": 2.08, "C_to_that_A": 2.6, "over_the_lowest_form_eV": {"r²SCAN": 0.0}}, {"form": "B", "C": {"height_A": -0.73, "neighbours_A": {"Si": [1.86, 1.93, 1.94], "Ni": [2.28]}, "next_atom_beyond_those_A": 2.81, "Voronoi_volume_A3": 13.7, "from_the_nearest_Si_site_A": 0.42, "Bader_charge_e": -2.38}, "emptiest_Si_site_before_it_was_emptied": {"height_A": -2.02, "neighbours_A": {"Ni": [2.28, 2.3, 2.32, 2.53], "Si": [2.42, 2.64, 2.67, 2.79]}, "next_atom_beyond_those_A": 2.99, "Voronoi_volume_A3": 14.7}, "nearest_atom_to_that_site_now_A": 2.13, "C_to_that_A": 2.72, "over_the_lowest_form_eV": {"r²SCAN": 0.04}}, {"form": "C", "C": {"height_A": -1.61, "neighbours_A": {"Si": [1.89], "Ni": [1.93, 1.94, 2.1]}, "next_atom_beyond_those_A": 2.69, "Voronoi_volume_A3": 11.1, "from_the_nearest_Si_site_A": 0.65, "Bader_charge_e": -1.23}, "emptiest_Si_site_before_it_was_emptied": {"height_A": -2.19, "neighbours_A": {"Ni": [2.3, 2.34, 2.36, 2.38], "Si": [2.39, 2.52, 2.57]}, "next_atom_beyond_those_A": 2.9, "Voronoi_volume_A3": 15.4}, "nearest_atom_to_that_site_now_A": 2.17, "C_to_that_A": 3.47, "over_the_lowest_form_eV": {"r²SCAN": 2.17}}, {"form": "D", "C": {"height_A": -2.52, "neighbours_A": {"Ni": [1.8, 1.88, 1.9], "Si": [1.98]}, "next_atom_beyond_those_A": 2.94, "Voronoi_volume_A3": 12.6, "from_the_nearest_Si_site_A": 0.97, "Bader_charge_e": -1.2}, "emptiest_Si_site_before_it_was_emptied": {"height_A": -2.02, "neighbours_A": {"Ni": [2.28, 2.3, 2.32, 2.53], "Si": [2.42, 2.64, 2.67, 2.79]}, "next_atom_beyond_those_A": 2.99, "Voronoi_volume_A3": 14.7}, "nearest_atom_to_that_site_now_A": 2.24, "C_to_that_A": 3.15, "over_the_lowest_form_eV": {"r²SCAN": 2.5}}], "main_hops": [{"hop": 1, "between_forms": ["D", "C"], "atoms_that_move_A": [["C", 2.76]], "C_at_the_top": {"height_A": -2.07, "neighbours_A": {"Ni": [1.73, 1.74], "Si": [1.96]}, "next_atom_beyond_those_A": 2.73, "Voronoi_volume_A3": 15.4, "Bader_charge_e": -1.11}, "top_over_its_two_ends_eV": {"r²SCAN": [0.51, 0.85]}, "top_over_the_lowest_form_eV": {"r²SCAN": 3.01}}], "lowest_route_along_[-101]": {"hops_in_a_repeat": 15, "repeat_A": {"[-101]": 9.52, "[1-21]": 3.3}, "highest_hop": 1, "migration_barrier_eV": {"r²SCAN": 3.01, "PBEsol": 3.12, "RPBE": 2.5}}, "lowest_route_along_[1-21]": {"hops_in_a_repeat": 15, "repeat_A": {"[-101]": 9.52, "[1-21]": 3.3}, "highest_hop": 1, "migration_barrier_eV": {"r²SCAN": 3.01, "PBEsol": 3.12, "RPBE": 2.5}}}], "result": {"in the perfect crystal": {"migration_barrier_eV": {"r²SCAN": 1.43, "PBEsol": 1.44, "RPBE": 1.33}}, "along [-101]": {"migration_barrier_eV": {"r²SCAN": 3.01, "PBEsol": 3.12, "RPBE": 2.5}}, "along [1-21]": {"migration_barrier_eV": {"r²SCAN": 3.01, "PBEsol": 3.12, "RPBE": 2.5}}, "segregation_energy_eV_negative_if_bound": {"r²SCAN": -1.16, "PBEsol": -1.39, "RPBE": -1.38}, "easiest_top_over_the_lowest_state_in_the_perfect_crystal_eV": {"r²SCAN": 1.86, "PBEsol": 1.73, "RPBE": 1.12}, "easiest_direction_less_the_perfect_crystal_eV": {"r²SCAN": 1.59, "PBEsol": 1.67, "RPBE": 1.17}, "agreement": "The methods agree on the sign. In r²SCAN, PBEsol and RPBE the migration barrier is higher along the interface. They span 0.50 eV, or 30% of the largest.", "with_the_segregation_energy_counted": {"about": "That difference plus the segregation energy is the change in the activation energy of the flux that this defect carries, while it's dilute and in equilibrium with the perfect crystal. A strongly bound one soon fills its sites, and then gains less. Another defect may carry more.", "easiest_direction_less_the_perfect_crystal_eV": {"r²SCAN": 0.43, "PBEsol": 0.28, "RPBE": -0.21}, "agreement": "The methods disagree on the sign. In RPBE that flux has a lower activation energy along the interface. In r²SCAN and PBEsol that flux has a higher activation energy along the interface. They span 0.64 eV, or 149% of the largest."}, "log10_rates": {"about": "The common logarithm of (kT/h) exp(−E/kT), per second, with that migration barrier as E. The prefactor is assumed, and entropies and correlation are left out, so it may be off by a few powers of ten. It's for a defect that is already there.", "at_100_C": {"easiest direction": {"r²SCAN": -27.8, "PBEsol": -29.2, "RPBE": -20.9, "spread": 8.3}, "perfect crystal": {"r²SCAN": -6.4, "PBEsol": -6.6, "RPBE": -5.1, "spread": 1.5}}, "at_400_C": {"easiest direction": {"r²SCAN": -9.4, "PBEsol": -10.2, "RPBE": -5.6, "spread": 4.6}, "perfect crystal": {"r²SCAN": 2.4, "PBEsol": 2.4, "RPBE": 3.2, "spread": 0.8}}}}, "structures": {"of": "C in place of Si, with one Si vacancy, at the interface, relaxed in r²SCAN", "cell_A": [[9.52, 3.2978, 0.0], [-7.616, 6.5957, 0.0], [-0.1953, -0.3357, 27.5296]], "interface_at_z_A": 13.76, "symbols": "Ni Ni Ni Ni Ni Ni Ni O O O O O O O O Si Si Si Si Si Si Si Si Si Si Si Si Si Si Si Si Si Si Ni Ni Ni Ni Ni Ni Ni Ni Ni Ni Ni Ni Ni Ni Ni Ni Ni Ni Ni Ni Ni Ni Ni Ni Ni Ni Ni Ni O O O O O O O O O O O O O O O O O O O O O O O O O O O O O O O O O O O O O O O O Ni Ni Si Si Si Si Si Si Si Si Si Si Si Si Si Si Si Si Si Si Si Si Si Si Si Si Si Si Si Si Si Si Si Si Si Si Si Si Si Si Si Si Si Si Si Si Si Si Si Si Si Si Si Si Si Si Si Si Si Si Si Si Si Si Si Si Si Si Si Si Si Si Si Si Si Si C", "lowest_form_A": [[-1.74, 1.22, 26.25], [-3.65, 4.5, 26.31], [2.08, 1.29, 26.14], [0.28, 4.61, 26.12], [-1.82, 7.69, 25.91], [4.02, 4.52, 26.15], [2.06, 7.89, 26.2], [3.27, 1.29, 23.21], [-1.68, 4.64, 23.58], [7.64, 2.52, 23.68], [2.84, 5.8, 23.77], [3.87, 3.5, 24.17], [0.03, 6.48, 23.38], [-0.31, 2.35, 23.74], [-5.04, 5.41, 23.82], [0.15, 2.38, 25.32], [-0.93, 5.78, 24.53], [3.78, 1.88, 24.68], [2.15, 5.79, 25.29], [0.15, 8.96, 25.32], [5.96, 5.67, 25.54], [-5.51, 5.62, 25.4], [-1.65, 3.48, 26.82], [-3.66, 6.7, 26.82], [2.12, 3.44, 26.84], [0.16, 6.78, 26.8], [5.87, 3.31, 26.74], [3.95, 6.72, 26.77], [0.19, 0.18, 26.76], [-4.75, 6.44, 22.61], [-1.24, 3.28, 22.79], [-0.02, 7.9, 22.6], [3.39, 4.51, 22.95], [0.42, 0.5, 1.73], [-1.46, 3.79, 1.73], [-3.41, 7.1, 1.73], [2.32, 3.78, 1.74], [0.38, 7.09, 1.69], [6.12, 3.74, 1.65], [4.23, 7.04, 1.64], [-5.28, 5.95, 4.79], [0.43, 2.7, 4.81], [-1.48, 6.01, 4.8], [4.25, 2.69, 4.8], [2.32, 6.0, 4.77], [0.41, 9.29, 4.78], [6.13, 6.0, 4.76], [-3.24, 4.94, 7.91], [2.33, 1.54, 7.81], [0.47, 4.92, 7.86], [-1.46, 8.21, 7.95], [4.23, 4.8, 7.78], [2.25, 8.23, 7.85], [-1.51, 1.62, 7.83], [-1.28, 3.65, 10.96], [-3.29, 7.0, 10.92], [2.37, 3.84, 10.77], [0.53, 7.22, 11.0], [6.03, 3.91, 10.92], [4.4, 7.07, 11.48], [0.48, 0.4, 10.82], [4.69, 1.69, 14.51], [0.34, 4.57, 14.37], [-0.21, 0.43, 14.53], [5.13, 6.66, 14.84], [2.3, 2.77, 14.63], [-1.99, 5.7, 14.71], [6.78, 4.39, 14.75], [2.86, 7.85, 14.34], [-3.97, 6.49, 16.14], [0.25, 2.88, 16.36], [0.76, 8.25, 15.89], [4.9, 4.66, 16.49], [2.21, 4.7, 16.35], [-1.64, 7.57, 16.63], [-2.43, 3.03, 16.48], [-6.48, 5.99, 16.56], [2.48, 0.71, 18.36], [-0.89, 4.53, 18.02], [7.29, 2.84, 18.04], [3.53, 5.79, 18.4], [3.48, 3.15, 18.07], [0.34, 6.89, 18.15], [-1.15, 1.93, 18.44], [-4.64, 4.74, 18.01], [4.24, 1.63, 20.08], [0.88, 5.11, 19.94], [-0.38, -0.01, 19.9], [-4.08, 3.19, 20.1], [1.72, 2.61, 19.95], [-1.59, 6.22, 19.84], [6.67, 4.2, 20.23], [3.17, 7.82, 19.98], [-3.48, 6.11, 21.65], [-0.35, 3.48, 21.45], [1.29, 8.03, 21.7], [4.63, 4.77, 21.94], [2.15, 3.99, 22.08], [-1.42, 7.95, 21.78], [-2.6, 2.58, 22.28], [-6.12, 6.46, 21.73], [4.04, 4.77, 12.53], [4.26, 7.1, 8.88], [2.31, 1.6, 0.87], [0.44, 4.89, 0.85], [-1.54, 8.14, 0.73], [4.21, 4.82, 0.85], [2.3, 8.19, 0.9], [-1.49, 1.59, 0.94], [-3.36, 4.91, 0.97], [0.43, 2.68, 2.47], [-1.49, 6.0, 2.46], [4.22, 2.68, 2.45], [2.3, 5.99, 2.42], [0.41, 9.28, 2.43], [6.14, 5.96, 2.42], [-5.3, 5.96, 2.43], [-3.39, 7.09, 4.03], [2.34, 3.79, 4.04], [0.42, 7.1, 4.0], [6.13, 3.79, 3.98], [4.22, 7.08, 3.98], [0.42, 0.49, 4.04], [-1.47, 3.81, 4.04], [2.34, 1.55, 5.54], [0.44, 4.91, 5.57], [-1.47, 8.19, 5.6], [4.23, 4.9, 5.52], [2.32, 8.19, 5.56], [-1.51, 1.61, 5.55], [-3.37, 4.88, 5.6], [-1.42, 6.03, 7.15], [4.24, 2.64, 7.12], [2.42, 6.05, 7.19], [0.4, 9.31, 7.12], [6.05, 6.06, 7.2], [-5.26, 5.84, 7.24], [0.42, 2.7, 7.13], [-3.38, 7.1, 8.67], [2.34, 3.75, 8.57], [0.45, 7.1, 8.72], [6.13, 3.83, 8.66], [4.17, 2.62, 11.55], [0.41, 0.51, 8.6], [-1.41, 3.77, 8.7], [0.46, 4.94, 10.22], [-1.41, 8.26, 10.35], [4.22, 5.11, 10.1], [2.57, 8.07, 10.22], [-1.46, 1.52, 10.18], [-3.35, 4.74, 10.29], [2.34, 1.58, 10.19], [-1.33, 5.94, 11.68], [3.77, 2.9, 13.9], [2.24, 5.93, 11.77], [8.02, 2.91, 11.78], [6.37, 5.97, 11.94], [3.99, 6.85, 13.68], [1.26, 3.74, 15.43], [-2.6, 7.0, 15.47], [5.98, 5.51, 15.62], [2.1, 8.94, 15.3], [-5.04, 6.13, 17.27], [-1.06, 3.09, 17.33], [-0.2, 8.06, 17.18], [3.51, 4.58, 17.33], [2.99, 2.03, 19.12], [-0.32, 5.68, 19.0], [7.85, 3.88, 19.15], [4.27, 7.03, 19.12], [1.12, 3.79, 20.86], [-2.47, 7.12, 20.85], [5.92, 5.33, 21.13], [2.36, 8.89, 20.84], [-1.17, 4.69, 13.68], [8.05, 4.43, 13.7], [-5.25, 6.04, 11.71], [-1.67, 2.96, 13.05]], "top_of_the_easiest_route_A": [[-1.74, 1.22, 26.25], [-3.65, 4.5, 26.31], [2.08, 1.29, 26.14], [0.28, 4.61, 26.12], [-1.82, 7.69, 25.91], [4.02, 4.52, 26.15], [2.06, 7.89, 26.2], [3.27, 1.29, 23.21], [-1.68, 4.64, 23.58], [7.64, 2.52, 23.68], [2.84, 5.8, 23.77], [3.87, 3.5, 24.17], [0.03, 6.48, 23.38], [-0.31, 2.35, 23.74], [-5.04, 5.41, 23.82], [0.15, 2.38, 25.32], [-0.93, 5.78, 24.53], [3.78, 1.88, 24.68], [2.15, 5.79, 25.29], [0.15, 8.96, 25.32], [5.96, 5.67, 25.54], [-5.51, 5.62, 25.4], [-1.65, 3.48, 26.82], [-3.66, 6.7, 26.82], [2.12, 3.44, 26.84], [0.16, 6.78, 26.8], [5.87, 3.31, 26.74], [3.95, 6.72, 26.77], [0.19, 0.18, 26.76], [-4.75, 6.44, 22.61], [-1.24, 3.28, 22.79], [-0.02, 7.9, 22.6], [3.39, 4.51, 22.95], [0.44, 0.47, 1.69], [-1.43, 3.75, 1.71], [-3.38, 7.07, 1.72], [2.35, 3.76, 1.72], [0.41, 7.06, 1.68], [6.14, 3.71, 1.64], [4.26, 7.02, 1.64], [-5.25, 5.91, 4.74], [0.49, 2.64, 4.77], [-1.42, 5.93, 4.75], [4.28, 2.63, 4.77], [2.38, 5.95, 4.76], [0.47, 9.24, 4.73], [6.18, 5.93, 4.74], [-3.23, 4.87, 7.79], [2.39, 1.47, 7.82], [0.57, 4.83, 7.83], [-1.4, 8.08, 7.79], [4.34, 4.69, 7.76], [2.33, 8.16, 7.82], [-1.38, 1.54, 7.77], [-1.42, 3.66, 10.77], [-3.27, 6.85, 10.83], [2.37, 3.76, 10.85], [0.52, 7.1, 10.88], [6.27, 3.66, 10.69], [4.26, 6.93, 11.43], [0.59, 0.35, 10.86], [4.49, 1.88, 14.41], [0.46, 5.08, 14.71], [-0.25, 0.24, 14.61], [5.28, 6.63, 14.7], [2.19, 2.95, 14.9], [-1.95, 6.07, 14.78], [6.7, 4.24, 14.74], [2.91, 7.76, 14.46], [-4.04, 6.64, 16.12], [0.09, 3.01, 16.36], [0.75, 8.13, 15.98], [4.74, 4.63, 16.35], [2.1, 4.8, 16.72], [-1.78, 7.94, 16.63], [-2.55, 2.87, 16.56], [-6.48, 5.9, 16.66], [2.44, 0.82, 18.34], [-1.08, 4.61, 17.99], [7.35, 2.97, 18.02], [3.75, 5.86, 18.45], [3.58, 3.22, 18.21], [0.13, 6.96, 18.2], [-1.11, 2.04, 18.54], [-4.51, 4.88, 18.09], [4.22, 1.59, 20.12], [0.84, 5.08, 19.85], [-0.45, 0.06, 20.01], [-4.06, 3.36, 20.25], [1.72, 2.61, 19.99], [-1.63, 6.15, 19.95], [6.59, 4.3, 20.18], [3.14, 7.92, 19.9], [-3.47, 6.08, 21.69], [-0.37, 3.51, 21.44], [1.29, 8.01, 21.69], [4.61, 4.78, 21.93], [2.13, 4.04, 22.07], [-1.43, 7.97, 21.8], [-2.59, 2.55, 22.32], [-6.12, 6.47, 21.74], [3.72, 4.82, 12.71], [4.31, 6.96, 8.87], [2.34, 1.58, 0.86], [0.46, 4.86, 0.84], [-1.52, 8.12, 0.72], [4.23, 4.8, 0.84], [2.33, 8.16, 0.9], [-1.47, 1.56, 0.92], [-3.33, 4.88, 0.96], [0.46, 2.65, 2.44], [-1.46, 5.96, 2.42], [4.24, 2.65, 2.43], [2.33, 5.96, 2.41], [0.44, 9.24, 2.4], [6.17, 5.92, 2.4], [-5.28, 5.94, 2.4], [-3.34, 7.03, 4.0], [2.38, 3.74, 4.01], [0.47, 7.04, 3.98], [6.17, 3.73, 3.96], [4.28, 7.02, 3.97], [0.47, 0.44, 4.0], [-1.42, 3.74, 4.01], [2.38, 1.5, 5.54], [0.5, 4.84, 5.54], [-1.42, 8.12, 5.5], [4.28, 4.84, 5.5], [2.38, 8.13, 5.54], [-1.43, 1.55, 5.5], [-3.34, 4.83, 5.52], [-1.36, 5.9, 7.09], [4.3, 2.55, 7.1], [2.52, 5.96, 7.19], [0.49, 9.22, 7.06], [6.13, 5.97, 7.16], [-5.22, 5.8, 7.18], [0.53, 2.62, 7.1], [-3.3, 7.01, 8.62], [2.45, 3.67, 8.62], [0.49, 7.03, 8.63], [6.27, 3.69, 8.49], [0.5, 0.42, 8.62], [-1.39, 3.72, 8.56], [0.46, 4.81, 10.17], [-1.43, 8.07, 10.22], [4.24, 4.99, 10.1], [2.57, 8.01, 10.18], [-1.32, 1.47, 10.15], [-3.44, 4.6, 10.2], [2.52, 1.52, 10.25], [-1.35, 5.87, 11.64], [3.57, 3.18, 14.08], [2.09, 5.9, 11.78], [8.1, 2.73, 11.69], [4.0, 6.8, 13.69], [0.58, 2.57, 11.62], [1.18, 3.98, 15.66], [-2.72, 7.3, 15.48], [5.94, 5.42, 15.58], [2.11, 8.8, 15.41], [-5.03, 6.2, 17.3], [-1.18, 3.13, 17.37], [-0.29, 8.16, 17.21], [3.54, 4.64, 17.45], [3.0, 2.06, 19.18], [-0.42, 5.68, 19.01], [7.84, 3.98, 19.19], [4.36, 7.16, 19.18], [1.1, 3.82, 20.86], [-2.48, 7.11, 20.9], [5.9, 5.39, 21.16], [2.33, 8.92, 20.86], [-0.96, 5.16, 13.87], [8.0, 4.08, 13.72], [-5.15, 5.88, 11.67], [-1.25, 3.01, 12.96], [4.94, 4.1, 11.7]]}, "notes_on_the_results": {"doubts": ["For C in place of Si, with one Si vacancy, at the interface: in this narrow cell it can travel through its periodic image, by a closed row of displaced atoms or by leaving a part of itself behind, which is no lone defect's route. Such forms, and the hops whose proposed paths do so, were set aside. ", "For C in place of Si, with one Si vacancy, in the perfect crystal: its lowest form has an atom on another element's site, and might come apart. Such forms weren't sought systematically, so other cells may have one that was missed. In r²SCAN, at the relaxations' settings, it lies 0.67 eV under the lowest relaxed form with none, from which its barriers would be that much lower. Its routes don't pass that form, so its barriers assume equilibrium between the forms, and leaving it may take more.", "At the interface a lone Si vacancy's lowest form has antisites in r²SCAN. Those weren't sought systematically beside the guest, so the pair may be only metastable, and its values don't compare with that vacancy's."]}, "run_times": ["search for forms and paths on the learned potential PET-MAD, 2 runs (178 atoms): 3,646 to 17,196 s each on 16 vCPUs (AMD EPYC, Intel Xeon).", "force constants on the learned potential PET-MAD, from which DFT's optimiser starts, 14 runs (178 atoms): 49 to 537 s each on 8 vCPUs (AMD EPYC, Intel Xeon).", "r²SCAN relaxations of forms, paths and saddles in the DFT code, 20 runs (178 atoms): 17 to 342 s each on one H100.", "search for forms and paths on the learned potential PET-MAD, 28 runs (95 to 178 atoms): 10 to 3,837 s each on 8 vCPUs (AMD EPYC, Intel Xeon).", "r²SCAN single point, with a search for lower electronic states, in the DFT code, 6 runs (95 to 178 atoms): 44 to 87 s each on one H100.", "PBEsol stresses of the perfect crystal, for its lattice, in the DFT code (3 atoms): 6 s on 16 vCPUs (AMD EPYC).", "PBEsol single point, with a search for lower electronic states, in the DFT code, 3 runs (178 atoms): 23 to 29 s each on one H100.", "RPBE stresses of the perfect crystal, for its lattice, in the DFT code (3 atoms): 6 s on 16 vCPUs (AMD EPYC).", "RPBE single point, with a search for lower electronic states, in the DFT code, 3 runs (178 atoms): 26 to 30 s each on one H100.", "r²SCAN single point, with a search for lower electronic states, in the DFT code (179 atoms): 611 s on 16 vCPUs (AMD EPYC).", "PBEsol single point, with a search for lower electronic states, in the DFT code (179 atoms): 1,448 s on 16 vCPUs (Intel Xeon).", "RPBE single point, with a search for lower electronic states, in the DFT code (179 atoms): 402 s on 16 vCPUs (Intel Xeon).", "r²SCAN relaxations of forms, paths and saddles in the DFT code, 37 runs (95 atoms): 179 to 3,001 s each on 8 vCPUs (AMD EPYC 9755).", "r²SCAN single point, with a search for lower electronic states, in the DFT code, 5 runs (95 to 96 atoms): 582 to 784 s each on 8 vCPUs (AMD EPYC, AMD EPYC 9755).", "r²SCAN single point, with a search for lower electronic states, in the DFT code, in which at least one calculation stopped for want of memory (95 atoms): 885 s on 8 vCPUs (AMD EPYC 9755).", "PBEsol single point, with a search for lower electronic states, in the DFT code, 4 runs (95 to 96 atoms): 292 to 390 s each on 8 vCPUs (AMD EPYC, AMD EPYC 9755).", "RPBE single point, with a search for lower electronic states, in the DFT code, 4 runs (95 to 96 atoms): 301 to 414 s each on 8 vCPUs (AMD EPYC, AMD EPYC 9755)."]}